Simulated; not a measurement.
{"formula": "BiCdO2I", "space_group": "P2_1/m", "property": "orbital make-up of the electronic states", "method": {"name": "r²SCAN+rVV10, with Löwdin's projections of the states", "program": "our DFT code", "known_error": "In our tests on 61 crystals, our DFT code and VASP agreed within 0.05 eV on a centre and 1 point on a share nine times in ten, but another choice of orbitals often changes a share by 10 to 60% of itself, and typically moves a centre by 0.1 eV, or by 0.3 for an early metal's d and 0.7 for a metal's p."}, "notes": ["Our DFT code projects the states on free atoms' orbitals, made orthogonal by Löwdin's method, and our own script averages over energy, so counts and shares are approximate.", "A shell's centre is the mean energy of the middle 80% of its filled states, over all its element's atoms, and its marks are the means around their 10% and 90% points. Its count includes its share of the bonds, so a formally empty shell has one too.", "What a shell has below the lowest energy that is counted, as in the 2s bands of N, O and F, is left out, so its count can be short.", "In our tests against measurement (in arXiv:1505.05245 and arXiv:2007.11150), r²SCAN put the d states of Zn and Cd 1.6 to 3.2 eV too high.", "Energies are from the valence-band top, and states are counted down to −12 eV, or −17 for Bi 6s and Cd 4d. A shell may have gaps between its marks, so its centre is a mean and needn't be a level. Weight in a distant band can pull a mark far out, and the centre too.", "The shares of the highest filled and the lowest empty state are means over any states that are degenerate with them. Those within 0.3 eV can differ, since a flatter band nearby can outweigh that state.", "These states are calculated without spin–orbit coupling, which would split Bi 6p and I 5p.", "The remaining notes are on the crystal's structure and ground state.", "Without spin–orbit coupling, a wide gap in r²SCAN+rVV10 of an oxide of Bi is typically within about 10% of the measured edge of absorption.", "With spin–orbit coupling a gap in r²SCAN+rVV10 is usually too narrow, so it needn't be nearer the real one than the gap without."], "caution": "Some of these results are doubtful; see the notes after them.", "structure": {"cell": {"a": 6.829, "b": 4.211, "c": 7.692, "beta": 98.95}, "sites": [["Bi", "2e", 0.1666, 0.25, 0.3989], ["Cd", "2e", 0.1344, 0.25, 0.8962], ["O", "2e", -0.0095, 0.25, 0.1426], ["O", "2e", 0.9625, 0.25, 0.5976], ["I", "2e", 0.5173, 0.25, 0.7877]], "relaxed_in": "r²SCAN+rVV10", "starting_structure": "a calculated one from the Alexandria database"}, "values": {"filled_shells": {"Bi 6s": {"electrons_per_atom": 1.7, "centre_eV": -8.52, "lower_mark_eV": -10.2, "upper_mark_eV": -1.2}, "Bi 6p": {"electrons_per_atom": 1.5, "centre_eV": -3.53, "lower_mark_eV": -5.7, "upper_mark_eV": -1.5}, "Cd 4d": {"electrons_per_atom": 9.9, "centre_eV": -7.23, "lower_mark_eV": -7.5, "upper_mark_eV": -6.3}, "O 2p": {"electrons_per_atom": 5.1, "centre_eV": -2.72, "lower_mark_eV": -6.0, "upper_mark_eV": -1.0}, "I 5p": {"electrons_per_atom": 5.5, "centre_eV": -1.57, "lower_mark_eV": -3.6, "upper_mark_eV": -0.4}}, "shares_within_0.3_eV_of_the_valence_band_top_percent": {"I 5p": 55, "O 2p": 30, "Bi 6s": 11, "Bi 6p": 1, "Cd 4d": 1, "the rest": 2}, "shares_within_0.3_eV_of_the_conduction_band_bottom_percent": {"Bi 6p": 26, "O 2p": 11, "I 5p": 6, "Bi 6s": 1, "the rest": 56}, "shares_of_the_highest_filled_state_percent": {"O 2p": 41, "I 5p": 40, "Bi 6s": 16, "Cd 4d": 1, "the rest": 2}, "shares_of_the_lowest_empty_state_percent": {"Bi 6p": 22, "O 2p": 19, "I 5p": 2, "Bi 6s": 1, "the rest": 56}}, "ground_state": {"method": "r²SCAN+rVV10", "program": "our DFT code", "energy_above_hull_meV_per_atom": 20, "magnetic_order": "none"}, "notes_on_the_results": {"notes": ["The rest of the states lies in shells that aren't named, such as most elements' outer s, or in no orbital, as between the atoms. At the conduction-band bottom it is so large that the named shells are a poor description. Most metals' empty p shells aren't projected on, so their neighbours' counts and shares take in part of that weight.", "The remaining notes are on the crystal's structure and ground state.", "The crystal lies 20 meV per atom above another structure of this formula, one from our own calculations in space group C2/m."]}, "run_times": {"this_property": ["Our DFT code, r²SCAN+rVV10 single point with density of states (10 atoms, 96 k-points, 936-point k-mesh for the density of states): 58 s on 16 vCPUs (Intel Xeon)."]}}